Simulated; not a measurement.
{"formula": "TiNi5P", "space_group": "P4/mmm", "property": "electric field gradients and quadrupole couplings", "method": {"name": "r²SCAN", "program": "our DFT code", "known_error": "In our tests on 74 crystals, 83 quadrupole couplings of various elements lay typically 10% from the measured ones, and within 25% four times in five, though small ones can be far off."}, "notes": ["The gradients are for atoms at rest. Vzz is the tensor's principal value of largest size. A coupling is the size of eQVzz/h, for the isotope's tabulated quadrupole moment Q (Stone, IAEA, INDC(NDS)-0833, 2021). A site's number counts its element's sites in the structure's order."], "caution": "Some of these results are doubtful; see the notes after them.", "values": {"sites": {"Ti": {"Vzz_1e21_V_per_m2": 0.27, "asymmetry": 0.0, "Vzz_axis": "along c", "isotope": "49Ti", "quadrupole_coupling_size_MHz": 1.61, "highest_NQR_line_MHz": 0.344}, "Ni1": {"Vzz_1e21_V_per_m2": -1.47, "asymmetry": 0.0, "isotope": "61Ni", "quadrupole_coupling_size_MHz": 5.77, "highest_NQR_line_MHz": 2.88}, "Ni2": {"Vzz_1e21_V_per_m2": 0.79, "asymmetry": 0.32, "isotope": "61Ni", "quadrupole_coupling_size_MHz": 3.09, "highest_NQR_line_MHz": 1.57}, "P": {"Vzz_1e21_V_per_m2": 3.42, "asymmetry": 0.0}}}, "structure": {"cell": {"a": 3.599, "c": 6.241}, "sites": [["Ti", "1a", 0, 0, 0], ["Ni", "1c", 0.5, 0.5, 0], ["Ni", "4i", 0, 0.5, 0.2889], ["P", "1d", 0.5, 0.5, 0.5]], "relaxed_in": "r²SCAN", "starting_structure": "a calculated one from the Alexandria database"}, "ground_state": {"method": "r²SCAN", "program": "our DFT code", "energy_above_hull_meV_per_atom": 30, "magnetic_order": "none"}, "notes_on_the_results": {"notes": ["The gradient at Ni1 and Ni2 is less sure than the known error says. In our repeats of gradients over 0.3 × 10²¹ V/m² that passed our other checks, our DFT code's and VASP's sizes differed by over a quarter at 17 of 48 sites of Ni and 12 of 44 of Ir, against 4% of all others.", "At Ni1, Ni2 and P, a coarser mesh of k-points may change the gradient by up to a quarter, or by 0.04 × 10²¹ V/m² where it is small."]}, "run_times": {"this_property": ["Our DFT code, r²SCAN single point with electric field gradients (7 atoms, 4,608 k-points): 14 s on 16 vCPUs (AMD EPYC).", "Our DFT code, r²SCAN single point with electric field gradients (7 atoms, 2,250 k-points): 28 s on 4 vCPUs (AMD EPYC).", "Together these used 5.6 vCPU-minutes."]}}